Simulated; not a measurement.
{"title": "F* + H* → HF(g), at neighbouring atoms of two dimers in one row (Ge–F and Sn–H) on otherwise H-covered Ge(001)-2×1", "sort": "recombinative desorption", "process": "epitaxy on Ge from the vapour, or its doping, pretreatment or contamination", "equation": "F* + H* → HF(g)", "surface": "H-covered Ge(001)-2×1: rows of dimers, eight to a cell. Each dangling bond bears H, except at the reacting site. The site is neighbouring atoms of two dimers in one row (Ge and Sn), of which the first bears F and the second H. In the equation, * marks a group on the surface.", "series": [{"series": "recombinative desorption, as the reaction changes (crystal: Ge; face: (001)-2×1; cover of the other sites: H; site: neighbouring atoms of two dimers in one row; site's atoms: Ge and Sn)", "what_changes": "the reaction", "here": "F* + H* → HF(g), at neighbouring atoms of two dimers in one row (Ge–F and Sn–H)"}, {"series": "recombinative desorption, as the site's atoms change (reaction: F* + H* → HF(g); crystal: Ge; face: (001)-2×1; cover of the other sites: H; site: neighbouring atoms of two dimers in one row)", "what_changes": "the site's atoms", "here": "at neighbouring atoms of two dimers in one row (Ge–F and Sn–H)"}, {"series": "recombinative desorption, as the site changes (reaction: F* + H* → HF(g); crystal: Ge; face: (001)-2×1; cover of the other sites: H; site's atoms: Ge and Sn)", "what_changes": "the site", "here": "at neighbouring atoms of two dimers in one row (Ge–F and Sn–H)"}, {"series": "recombinative desorption, as the cover of the other sites changes (reaction: F* + H* → HF(g); crystal: Ge; face: (001)-2×1; at neighbouring atoms of two dimers in one row (Ge–F and Sn–H))", "what_changes": "the cover of the other sites", "here": "H"}], "method": {"slab": "The slab has 7 atomic layers, and was built at the bulk's r²SCAN+rVV10 lattice constants. Its lowest two layers are held, as is the underside's ending of H. The top's reconstruction and cover were chosen, and weren't tested against others. For this record DFT relaxed all but the 64 held atoms of the slab's 160 (SnGe₁₁₁H₄₇F), in a periodic cell of 16.00 by 16.00 Å at 90° (2.56 nm²) that is 25 Å high.", "dft": "Plane-wave PAW DFT in our DFT code, with a cutoff of 570 eV (around which the plane waves fade out), the single k-point (0.25, 0.25), Gaussian smearing of 0.02 eV and a dipole correction. Each gas is one molecule in a box, at the same cutoff. Structures were converged on r²SCAN+rVV10's own forces, to 0.03 eV/Å unless a doubt says otherwise, by our optimiser, in which a learned potential only chooses the next point. Each energy is then a single point with a search for lower electronic states, magnetic ones included. The values in HSE06-D3(BJ), rev-vdW-DF2 and RPBE are such single points on r²SCAN+rVV10's structures, and not those methods' own minima or saddles. RPBE has no dispersion term, so can put a state that dispersion binds, as it does a large adsorbed molecule, far too high.", "search": "Paths were searched with the potential PET-MAD (PET-MAD-S 1.6, learned from r²SCAN without spin), with D3(BJ) added. From 1 choice of reacting atoms it relaxed 95 poses with the bonds half made, tried to climb from 1 of them to saddles, and drove the bonds from 10 other starts, and found 11 paths, repeats included. One of the lowest paths was then tried in DFT. Each saddle has a negative curvature in DFT, and was followed down on both sides. A lower path, or another reaction altogether, may exist.", "clusters": "A value “on a cluster” is the slab's in HSE06-D3(BJ), plus the named method's less HSE06-D3(BJ)'s on H15FGe8Sn, which is cut from each structure around the reacting atoms, with H on its 12 cut bonds. A gas is its own cluster. Those runs are our DFT code's, all-electron and scalar-relativistic, with the functionals in x2c-TZVPPall with added diffuse functions, and with no counterpoise correction. Whatever the cluster leaves out, such as most of a molecule's binding by dispersion, stays the hybrid's. As a test of the cut, the change from r²SCAN+rVV10 to HSE06-D3(BJ) in the barrier differs by 0.03 eV between cluster and slab, or 2% of that value.", "zero_point_terms": "They are harmonic, from the vibrations of 11 atoms at and around the reacting bonds, with all the others held. Each is for r²SCAN+rVV10's own states, and needn't suit a method whose value is between others."}, "known_errors": ["This sort of step missed our check against measurements. Against 6 measured barriers to the desorption of H₂ from Si, Ge and diamond, and of HCl and HBr from Ge, with zero-point terms added and the lowest of our mechanisms for each, r²SCAN+rVV10 was off by 0.33 eV on average (15% of their mean size), and too high in 4. On the same structures the error was 0.34 eV (15%) in HSE06-D3(BJ), 0.43 eV (19%) in rev-vdW-DF2, 0.49 eV (21%) in RPBE. Of 8 differences over 0.3 eV between those cases, r²SCAN+rVV10 had the right sign in 8, and was off by 0.63 eV (39%) on average. Most of the references rest on desorption peaks with an assumed prefactor, and are uncertain by about 15%. The largest misses, on diamond, are each for one mechanism. ", "In 94 random steps of this kind, a second search with two to four times the tries found a path more than 0.1 eV lower, or one with no barrier, in 6, where barriers averaged 1.0 eV. Six slower ones hadn't ended, and neither search can find a mechanism that wasn't among its routes.", "On our structures, mostly of non-metals, VASP's single points repeated 133 of r²SCAN+rVV10's barriers to 0.008 eV on average (1% of their mean size), and 159 reaction energies to 0.012 eV (1%). A finer k-mesh moved such values by under 0.01 eV on average (under 1%), and by 0.17 eV at most.", "Energies are electronic ones, extrapolated to no smearing, with no zero-point, thermal or entropy terms and no spin–orbit coupling. They hold for this slab and coverage, and the slab's size wasn't varied for this case."], "reacting_bonds": {"site_and_mechanism": "the two groups join and leave", "bonds_to_form": ["F159–H160"], "bonds_to_break": ["Sn15–H160"], "bonds_free_to_break_or_stay": ["Ge11–F159"]}, "outcome": "One saddle was found on the path. The path's largest rise is from the surface before the step to the products apart.", "values": [{"quantity": "barrier", "definition": "The energy of the saddle less that of the surface before the step.", "eV": {"r²SCAN+rVV10": 1.58, "HSE06-D3(BJ)": 1.68, "rev-vdW-DF2": 1.3, "RPBE": 1.4, "ωB97M-V on a cluster": 1.84}, "agreement": "The slab's 3 methods with dispersion span 0.38 eV, or 24% of r²SCAN+rVV10's value.", "zero_point_term_to_add_eV": {"r²SCAN+rVV10": -0.07}}, {"quantity": "reverse barrier", "definition": "The energy of the saddle less that of the path's end.", "eV": {"r²SCAN+rVV10": 0.32, "HSE06-D3(BJ)": 0.51, "rev-vdW-DF2": 0.38, "RPBE": 0.47, "ωB97M-V on a cluster": 0.52}, "agreement": "The slab's 3 methods with dispersion span 0.19 eV, or 59% of r²SCAN+rVV10's value.", "zero_point_term_to_add_eV": {"r²SCAN+rVV10": -0.13}}, {"quantity": "largest rise", "definition": "Each method's own largest rise from one state to a later one, between the reactants and the products, among the states that it calculated. In r²SCAN+rVV10 it's from the surface before the step to the products apart.", "eV": {"r²SCAN+rVV10": 1.62, "HSE06-D3(BJ)": 1.68, "rev-vdW-DF2": 1.3, "RPBE": 1.4, "ωB97M-V on a cluster": 1.84}, "agreement": "The slab's 3 methods with dispersion span 0.38 eV, or 23% of r²SCAN+rVV10's value.", "zero_point_term_to_add_eV": {"r²SCAN+rVV10": 0.01}}, {"quantity": "reaction energy", "definition": "The energy of the products apart less that of the surface before the step. It's negative where the step releases energy. The surface after is the lowest of 3 relaxed forms.", "eV": {"r²SCAN+rVV10": 1.62, "HSE06-D3(BJ)": 1.48, "rev-vdW-DF2": 1.18, "RPBE": 1.0, "ωB97M-V on a cluster": 1.7}, "agreement": "The slab's 3 methods with dispersion agree on the sign, and span 0.44 eV, or 27% of r²SCAN+rVV10's value. RPBE, without dispersion, has the same sign as r²SCAN+rVV10.", "zero_point_term_to_add_eV": {"r²SCAN+rVV10": 0.01}}, {"quantity": "reaction energy before anything leaves", "definition": "The energy of the path's end less that of the surface before the step.", "eV": {"r²SCAN+rVV10": 1.26, "HSE06-D3(BJ)": 1.17, "rev-vdW-DF2": 0.92, "RPBE": 0.92, "ωB97M-V on a cluster": 1.32}, "agreement": "The slab's 3 methods with dispersion agree on the sign, and span 0.34 eV, or 27% of r²SCAN+rVV10's value. RPBE, without dispersion, has the same sign as r²SCAN+rVV10.", "zero_point_term_to_add_eV": {"r²SCAN+rVV10": 0.06}}, {"quantity": "desorption energy of what leaves", "definition": "The energy of the products apart less that of the path's end. It includes the surface's relaxation afterwards, and no barrier to it was searched for.", "eV": {"r²SCAN+rVV10": 0.36, "HSE06-D3(BJ)": 0.31, "rev-vdW-DF2": 0.26, "RPBE": 0.07, "ωB97M-V on a cluster": 0.37}, "agreement": "The slab's 3 methods with dispersion agree on the sign, and span 0.10 eV, or 28% of r²SCAN+rVV10's value. RPBE, without dispersion, has the same sign as r²SCAN+rVV10.", "zero_point_term_to_add_eV": {"r²SCAN+rVV10": -0.05}}], "rate_constants": {"about": "log₁₀ of rates in s⁻¹ over one saddle at one site, by harmonic transition-state theory. Each takes its method's energies, and r²SCAN+rVV10's quantum vibrations of the atoms that the zero-point terms cover, with those under 50 cm⁻¹ raised to that. The spread is that of the methods with dispersion. It isn't the whole error, since tunnelling, other paths, anharmonic motion and the other atoms' entropy are left out. None is given where a barrier is too low for the theory, or from a molecule that the method binds by under 3kT. They haven't been checked against measurements, and aren't rates of growth or etching.", "tables": [{"of": "From the surface before the step over the saddle.", "rates": [{"celsius": 300, "log10_per_second": {"r²SCAN+rVV10": -0.5, "HSE06-D3(BJ)": -1.4, "rev-vdW-DF2": 2.0, "RPBE": 1.1, "ωB97M-V on a cluster": -2.8}, "spread_in_decades": 4.8}, {"celsius": 400, "log10_per_second": {"r²SCAN+rVV10": 1.5, "HSE06-D3(BJ)": 0.8, "rev-vdW-DF2": 3.6, "RPBE": 2.9, "ωB97M-V on a cluster": -0.4}, "spread_in_decades": 4.0}, {"celsius": 500, "log10_per_second": {"r²SCAN+rVV10": 3.0, "HSE06-D3(BJ)": 2.4, "rev-vdW-DF2": 4.8, "RPBE": 4.2, "ωB97M-V on a cluster": 1.3}, "spread_in_decades": 3.5}]}, {"of": "Backwards from the path's end over the saddle. The molecule can desorb instead, so this doesn't rank gases by how readily they react.", "rates": [{"celsius": 300, "log10_per_second": {"r²SCAN+rVV10": 10.0, "HSE06-D3(BJ)": 8.2, "rev-vdW-DF2": 9.4, "RPBE": null, "ωB97M-V on a cluster": 8.2}, "spread_in_decades": 1.8}, {"celsius": 400, "log10_per_second": {"r²SCAN+rVV10": 10.2, "HSE06-D3(BJ)": 8.7, "rev-vdW-DF2": 9.8, "RPBE": null, "ωB97M-V on a cluster": 8.7}, "spread_in_decades": 1.5}, {"celsius": 500, "log10_per_second": {"r²SCAN+rVV10": 10.4, "HSE06-D3(BJ)": 9.1, "rev-vdW-DF2": 10.0, "RPBE": null, "ωB97M-V on a cluster": 9.1}, "spread_in_decades": 1.3}]}]}, "states": {"about": "All of these are r²SCAN+rVV10's, unless a key names another method. An atom's number is its place in the cell, and a bonded neighbour is any atom within about 1.3 times the sum of the covalent radii, which at a saddle can be a mere contact. Energies count from the surface before the step, with any arriving gas far away. An imaginary wavenumber is from DFT's curvature along a direction that the optimiser's model gave, so its size is a lower limit. Stiff vibrations are the harmonic ones above 1300 cm⁻¹, of the atoms around the reacting bonds alone. Bader's charges are left out where their basins were doubtful, and on a slab with covalent bonds between like atoms, where their signs can mislead. Löwdin's are on another scale, and are too positive by the electrons that their orbitals miss, as their mean shows. A slab's gap and edges are those of the whole thin slab at its k-points, surface states and underside included, so they aren't the material's own. Those points omit Γ, so they can overstate even the slab's gap, and serve only to compare states. Where a molecule has no bound empty level, its LUMO is a state of its box. The dipole is the whole cell's, and is positive where its positive end is on top.", "in_order": [{"state": "the surface before the step", "is": "a minimum", "energy_eV": 0.0, "lengths_Å": {"F159–H160": 4.04, "Sn15–H160": 1.72, "Ge11–F159": 1.76}, "stiff_vibrations_per_cm": [1866, 2055, 2062], "bonded_neighbours_Å": {"Ge11": "F159 1.76, Ge23 2.44, Ge27 2.44, Ge12 2.51", "Sn15": "H160 1.72, Ge27 2.61, Ge31 2.61, Ge16 2.67", "F159": "Ge11 1.76", "H160": "Sn15 1.72"}, "loewdin_charges_e": {"Ge11": 0.59, "Sn15": 0.35, "F159": -0.49, "H160": -0.07, "mean of all atoms": 0.03}, "gap_eV": {"r²SCAN+rVV10": 1.78, "HSE06-D3(BJ)": 2.17}, "band_edges_from_the_vacuum_eV": {"r²SCAN+rVV10": {"highest_filled": -5.25, "lowest_empty": -3.47}, "HSE06-D3(BJ)": {"highest_filled": -5.44, "lowest_empty": -3.26}}, "dipole_e_Å": -0.01}, {"state": "the path's start", "is": "a minimum", "energy_eV": 0.0, "lengths_Å": {"F159–H160": 4.06, "Sn15–H160": 1.72, "Ge11–F159": 1.76}}, {"state": "the saddle", "is": "a saddle", "energy_eV": 1.58, "lengths_Å": {"F159–H160": 1.25, "Sn15–H160": 2.0, "Ge11–F159": 1.99}, "angles_deg": {"Sn15–H160–F159": 153, "Ge11–F159–H160": 108}, "imaginary_wavenumber_per_cm": 1057, "stiff_vibrations_per_cm": [2036, 2059], "bonded_neighbours_Å": {"Ge11": "F159 1.99, Ge27 2.42, Ge23 2.47, Ge12 2.50", "Sn15": "H160 2.00, Ge27 2.66, Ge31 2.70, Ge16 2.71", "F159": "H160 1.25, Ge11 1.99", "H160": "F159 1.25, Sn15 2.00"}, "loewdin_charges_e": {"Ge11": 0.42, "Sn15": 0.07, "F159": -0.41, "H160": 0.24, "mean of all atoms": 0.03}, "gap_eV": {"r²SCAN+rVV10": 1.71, "HSE06-D3(BJ)": 2.1}, "dipole_e_Å": 0.11}, {"state": "the path's end", "is": "a minimum", "energy_eV": 1.26, "lengths_Å": {"F159–H160": 0.95, "Sn15–H160": 2.66, "Ge11–F159": 2.5}, "stiff_vibrations_per_cm": [2023, 2057, 3481], "bonded_neighbours_Å": {"Ge11": "Ge27 2.42, Ge23 2.42, Ge12 2.50", "Sn15": "Ge31 2.70, Ge27 2.71, Ge16 2.75", "F159": "H160 0.95", "H160": "F159 0.95"}, "loewdin_charges_e": {"Ge11": 0.29, "Sn15": -0.02, "F159": -0.41, "H160": 0.47, "mean of all atoms": 0.03}, "gap_eV": {"r²SCAN+rVV10": 1.3, "HSE06-D3(BJ)": 1.67}, "dipole_e_Å": 0.13}, {"state": "the surface after the step", "is": "a minimum", "stiff_vibrations_per_cm": [2020, 2049], "bonded_neighbours_Å": {"Ge11": "Ge27 2.40, Ge23 2.41, Ge12 2.51", "Sn15": "Ge31 2.71, Ge27 2.71, Ge16 2.77"}, "loewdin_charges_e": {"Ge11": 0.2, "Sn15": 0.08, "mean of all atoms": 0.03}, "gap_eV": {"r²SCAN+rVV10": 0.89, "HSE06-D3(BJ)": 1.24}, "band_edges_from_the_vacuum_eV": {"r²SCAN+rVV10": {"highest_filled": -5.06, "lowest_empty": -4.18}, "HSE06-D3(BJ)": {"highest_filled": -5.2, "lowest_empty": -3.97}}, "dipole_e_Å": 0.15}, {"state": "the leaving gas", "is": "a molecule of HF", "lengths_Å": {"F159–H160": 0.92}, "stiff_vibrations_per_cm": [4093], "bonded_neighbours_Å": {"F159": "H160 0.92", "H160": "F159 0.92"}, "loewdin_charges_e": {"F159": -0.46, "H160": 0.53, "mean of all atoms": 0.04}, "homo_lumo_gap_eV": {"r²SCAN+rVV10": 9.74, "HSE06-D3(BJ)": 10.74}}]}, "structures": {"about": "Positions in Å of the reacting groups and the atoms that hold them, with the vacuum along +z. The slab is periodic in its plane, so two bonded atoms may be printed a cell apart. The minima and saddles are r²SCAN+rVV10's.", "the path's start": "Ge11 8.79 7.96 15.26; Ge12 11.29 7.99 15.33; Sn15 8.74 12.01 15.56; Ge16 11.40 12.00 15.39; Ge23 8.10 5.95 14.06; Ge27 8.08 9.96 14.08; Ge31 8.09 14.06 14.08; F159 8.18 7.98 16.92; H160 8.13 12.03 17.17", "the saddle": "Ge11 8.81 8.14 15.09; Ge12 11.30 8.04 15.30; Sn15 8.66 11.86 15.81; Ge16 11.33 11.98 15.41; Ge23 8.06 5.98 14.16; Ge27 8.14 10.12 13.86; Ge31 8.08 13.94 14.20; F159 8.26 8.90 16.84; H160 8.26 10.14 16.75", "the path's end": "Ge11 8.84 8.04 14.91; Ge12 11.32 8.02 15.28; Sn15 8.60 11.99 15.98; Ge16 11.30 12.01 15.44; Ge23 8.06 5.91 14.07; Ge27 8.10 10.17 14.03; Ge31 8.11 13.92 14.16; F159 8.17 8.70 17.23; H160 8.12 9.64 17.13"}, "run_times": ["relaxations with the learned potential PET-MAD and D3(BJ) (160 atoms): 64 s on 8 vCPUs (Intel Xeon).", "search for the step's paths with the learned potential PET-MAD and D3(BJ) (160 atoms): 534 s on 16 vCPUs (Intel Xeon).", "r²SCAN+rVV10 relaxation in our DFT code, with the learned potential PET-MAD choosing the steps, 10 runs (158 to 162 atoms): 106 to 2,554 s each on 16 vCPUs (AMD EPYC, Intel Xeon).", "r²SCAN+rVV10 single point in our DFT code, with a search for lower electronic states, 10 runs (158 to 160 atoms): 213 to 1,045 s each on 16 vCPUs (AMD EPYC, AMD EPYC 9755, Intel Xeon).", "r²SCAN+rVV10 search for saddles and their ends in our DFT code, with the learned potential PET-MAD choosing the steps (160 atoms): 4,544 s on 16 vCPUs (Intel Xeon).", "r²SCAN+rVV10 relaxation of a molecule in our DFT code, with the learned potential PET-MAD choosing the steps (2 atoms): 21 s on 8 vCPUs (Intel Xeon).", "r²SCAN+rVV10 single point of a molecule in our DFT code, with a search for lower electronic states (2 atoms): 11 s on 8 vCPUs (AMD EPYC).", "rev-vdW-DF2 single point of a molecule in our DFT code, with a search for lower electronic states (2 atoms): 11 s on 8 vCPUs (AMD EPYC 9755).", "RPBE single point of a molecule in our DFT code, with a search for lower electronic states (2 atoms): 7 s on 8 vCPUs (Intel Xeon).", "HSE06-D3(BJ) single point of a molecule in our DFT code, with a search for lower electronic states (2 atoms): 11 s on 8 vCPUs (Intel Xeon).", "rev-vdW-DF2 single point in our DFT code, with a search for lower electronic states (160 atoms): 245 s on 16 vCPUs (AMD EPYC).", "RPBE single point in our DFT code, with a search for lower electronic states (160 atoms): 226 s on 16 vCPUs (AMD EPYC).", "HSE06-D3(BJ) single point in our DFT code, with a search for lower electronic states (160 atoms): 45 s on one H100.", "rev-vdW-DF2 single points on 3 structures in our DFT code, with a search for lower electronic states (160 atoms): 2,154 s on 16 vCPUs (Intel Xeon).", "RPBE single points on 3 structures in our DFT code, with a search for lower electronic states (160 atoms): 1,195 s on 16 vCPUs (Intel Xeon).", "HSE06-D3(BJ) single points on 3 structures in our DFT code, with a search for lower electronic states (160 atoms): 133 s on one H100.", "r²SCAN+rVV10 force constants by finite differences in our DFT code, 4 runs (158 to 160 atoms): 1,788 to 6,111 s each on 16 vCPUs (AMD EPYC, Intel Xeon, Intel Xeon 6975P-C).", "r²SCAN+rVV10 force constants by finite differences in our DFT code (2 atoms): 46 s on 8 vCPUs (AMD EPYC 9755).", "single points of a molecule or a capped cluster in HSE06-D3(BJ), ωB97M-V, r²SCAN+rVV10, in a triple-zeta basis, in our DFT code, 3 runs (25 atoms): 29 to 57 s each on 16 vCPUs (AMD EPYC, Intel Xeon).", "single points of a molecule or a capped cluster in HSE06-D3(BJ), ωB97M-V, r²SCAN+rVV10, in a triple-zeta basis, in our DFT code, 2 runs (2 to 23 atoms): 4 to 49 s each on 8 vCPUs (Intel Xeon)."]}